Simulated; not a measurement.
{"formula": "Ca3PtSn3", "space_group": "C2/m", "property": "plasma frequency and Fermi velocity", "method": {"name": "r²SCAN", "program": "The DFT code and BoltzTraP2 26.3.1", "known_error": "In our tests on 28 metals, its plasma frequencies missed the measured ones by 13% in the median and were mostly too high, most of all in the magnets Fe and FeSn, at 1.7 and 2.6 times the measured."}, "notes": ["BoltzTraP2 interpolated the bands from 426 irreducible k-points. The sums over the Fermi surface are at 300 K, without spin–orbit coupling. The plasma frequency is Drude's, unscreened. All electrons are taken to have one mean free path λ, which isn't calculated. Correlations that make electrons heavier are left out."], "values": {"plasma_frequency_eV": 2.94, "rms_fermi_velocity_1e5_m_per_s": 5.54, "resistivity_times_mean_free_path_1e-16_ohm_m2": 33.5, "lowest_plasma_frequency_eV": 1.93, "highest_plasma_frequency_eV": 4.09, "resistivity_times_mean_free_path_along_best_axis_1e-16_ohm_m2": 18.2, "resistivity_times_mean_free_path_along_worst_axis_1e-16_ohm_m2": 68.7}, "structure": {"cell": {"a": 11.208, "b": 4.667, "c": 15.228, "beta": 109.36}, "sites": [["Ca", "4i", 0.0285, 0, 0.3842], ["Ca", "4i", 0.097, 0, 0.9197], ["Ca", "4i", 0.2399, 0, 0.2378], ["Pt", "4i", 0.2533, 0, 0.61], ["Sn", "4i", 0.3524, 0, 0.4621], ["Sn", "4i", 0.3825, 0, 0.9222], ["Sn", "4i", 0.4681, 0, 0.7614]], "relaxed_in": "r²SCAN", "starting_structure": "a calculated one from the Alexandria database"}, "ground_state": {"method": "r²SCAN", "program": "dft", "energy_above_hull_meV_per_atom": 0, "magnetic_order": "none"}, "notes_on_the_results": {"notes": ["The plasma frequency is 4.09 eV along b, 2.32 at 15° from [101] and 1.93 at 4° from [10−1], with a root mean square of 2.94. On their own k-mesh, these sums have 0.29 states per eV and atom at the Fermi level.", "The resistivity times λ is 18.2 × 10⁻¹⁶ Ω m² along b, 50.1 at 18° from [101] and 68.7 along [10−1], with a harmonic mean of 33.5."]}, "run_times": {"this_property": ["r²SCAN single point with band energies, 5 runs (14 atoms, 144 k-points): from 15 s (bands at 64 k-points) to 66 s (bands at 320 k-points) on 16 vCPUs (AMD EPYC), summing to 3.7 min.", "BoltzTraP2, band interpolation and Boltzmann transport, 3 runs (14 atoms, 6 bands): from 2 s (64 irreducible k-points) to 3 s (426 irreducible k-points) on 4 vCPUs, summing to 8 s.", "Together these used 59 vCPU-minutes."]}}